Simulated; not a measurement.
{"series": "F adatoms on metals' fcc (110) faces", "what_changes": "the substrate's metal", "about": "These values are gathered from the members' own records, and the series may have further members that aren't given here. A pair of members is compared in the methods that have both. The methods disagree on it if two put it in opposite orders, each by more than any stated margin, and it's otherwise too close to tell if one is within that margin. Signs are counted likewise. A percentage is null where the mean size is within the margin. Agreement between methods doesn't show that they're right.", "quantities": [{"quantity": "barrier for hopping, in the easiest direction, in eV", "methods_and_checks": ["Plane-wave PAW in the DFT code. Sites and paths were searched on a learned potential that was corrected to each member's first method, and were converged in every semilocal one, while any hybrid's values are single points. A barrier for hopping is the highest saddle on the lowest route that was found from the adatom's lowest site to a copy of it, less that site's energy. On flat faces, mostly of metals, r²SCAN+rVV10's barriers have a median error of 26% against 87 measurements, which misses our mark of 20%."], "members": [{"member": "Al(110)", "r²SCAN+rVV10": 0.244, "PBEsol": 0.182, "RPBE": 0.284}, {"member": "Cu(110)", "r²SCAN+rVV10": 0.364, "PBEsol": 0.387, "RPBE": 0.378}, {"member": "Rh(110)", "note": "Its own record lists a doubt.", "PBEsol": 0.159, "r²SCAN+rVV10": 0.156, "RPBE": 0.07}, {"member": "Ag(110)", "r²SCAN+rVV10": 0.035, "PBEsol": 0.095, "RPBE": 0.136}, {"member": "Ir(110)", "note": "Its own record lists a doubt.", "PBEsol": 0.205, "r²SCAN+rVV10": 0.202, "RPBE": 0.266}], "agreement": {"margin": 0.02, "all methods": {"on_each_member's_sign": {"agree": 5, "disagree": 0}, "on_each_pair's_order": {"agree": 8, "disagree": 2}}, "PBEsol against r²SCAN+rVV10": {"on_each_member's_sign": {"agree": 5, "disagree": 0}, "on_each_pair's_order": {"agree": 9, "disagree": 1}, "mean_difference": 0.0054, "mean_absolute_difference_as_percent_of_the_mean_size": 15.1, "mean_absolute_difference_in_changes_between_members_as_percent_of_their_mean_size": 35.4}, "RPBE against r²SCAN+rVV10": {"on_each_member's_sign": {"agree": 5, "disagree": 0}, "on_each_pair's_order": {"agree": 8, "disagree": 1, "too_close_to_tell": 1}, "mean_difference": 0.0266, "mean_absolute_difference_as_percent_of_the_mean_size": 30.5, "mean_absolute_difference_in_changes_between_members_as_percent_of_their_mean_size": 56.8}}}, {"quantity": "barrier for hopping, in any other direction, in eV", "methods_and_checks": ["Plane-wave PAW in the DFT code. Sites and paths were searched on a learned potential that was corrected to each member's first method, and were converged in every semilocal one, while any hybrid's values are single points. A barrier for hopping is the highest saddle on the lowest route that was found from the adatom's lowest site to a copy of it, less that site's energy. On flat faces, mostly of metals, r²SCAN+rVV10's barriers have a median error of 26% against 87 measurements, which misses our mark of 20%."], "members": [{"member": "Al(110)", "r²SCAN+rVV10": 0.56, "PBEsol": 0.448, "RPBE": 0.552}, {"member": "Rh(110)", "note": "Its own record lists a doubt.", "PBEsol": 0.212, "r²SCAN+rVV10": 0.188, "RPBE": 0.195}, {"member": "Ir(110)", "note": "Its own record lists a doubt.", "PBEsol": 0.265, "r²SCAN+rVV10": 0.23, "RPBE": 0.365}], "agreement": {"margin": 0.02, "all methods": {"on_each_member's_sign": {"agree": 3, "disagree": 0}, "on_each_pair's_order": {"agree": 3, "disagree": 0}}, "PBEsol against r²SCAN+rVV10": {"on_each_member's_sign": {"agree": 3, "disagree": 0}, "on_each_pair's_order": {"agree": 3, "disagree": 0}, "mean_difference": -0.0177, "mean_absolute_difference_as_percent_of_the_mean_size": 17.5, "mean_absolute_difference_in_changes_between_members_as_percent_of_their_mean_size": 39.5}, "RPBE against r²SCAN+rVV10": {"on_each_member's_sign": {"agree": 3, "disagree": 0}, "on_each_pair's_order": {"agree": 3, "disagree": 0}, "mean_difference": 0.0447, "mean_absolute_difference_as_percent_of_the_mean_size": 15.3, "mean_absolute_difference_in_changes_between_members_as_percent_of_their_mean_size": 38.4}}}, {"quantity": "adsorption energy, in eV", "methods_and_checks": ["Plane-wave PAW in the DFT code. Sites and paths were searched on a learned potential that was corrected to each member's first method, and were converged in every semilocal one, while any hybrid's values are single points. An adsorption energy is from the clean slab and the free atom, and is negative where the atom binds. Against 26 measured adsorption energies of metal atoms, nearly all on metals, r²SCAN+rVV10's median error is 26% (0.53 eV; always guessing the measured median gives 15%), and it binds too strongly in 21. That misses our mark of 10%."], "members": [{"member": "Al(110)", "r²SCAN+rVV10": -5.553, "PBEsol": -5.77, "RPBE": -5.287}, {"member": "Cu(110)", "r²SCAN+rVV10": -4.282, "PBEsol": -4.468, "RPBE": -3.933}, {"member": "Rh(110)", "note": "Its own record lists a doubt.", "PBEsol": -4.234, "r²SCAN+rVV10": -3.959, "RPBE": -3.616}, {"member": "Ag(110)", "r²SCAN+rVV10": -3.83, "PBEsol": -3.958, "RPBE": -3.491}, {"member": "Ir(110)", "note": "Its own record lists a doubt.", "PBEsol": -4.264, "r²SCAN+rVV10": -3.974, "RPBE": -3.69}], "agreement": {"margin": 0.02, "all methods": {"on_each_member's_sign": {"agree": 5, "disagree": 0}, "on_each_pair's_order": {"agree": 9, "disagree": 0, "too_close_to_tell": 1}}, "PBEsol against r²SCAN+rVV10": {"on_each_member's_sign": {"agree": 5, "disagree": 0}, "on_each_pair's_order": {"agree": 9, "disagree": 0, "too_close_to_tell": 1}, "mean_difference": -0.219, "mean_absolute_difference_as_percent_of_the_mean_size": 5.1, "mean_absolute_difference_in_changes_between_members_as_percent_of_their_mean_size": 11.0}, "RPBE against r²SCAN+rVV10": {"on_each_member's_sign": {"agree": 5, "disagree": 0}, "on_each_pair's_order": {"agree": 9, "disagree": 0, "too_close_to_tell": 1}, "mean_difference": 0.316, "mean_absolute_difference_as_percent_of_the_mean_size": 7.3, "mean_absolute_difference_in_changes_between_members_as_percent_of_their_mean_size": 6.0}}}]}